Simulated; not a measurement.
{"formula": "BaGa2SiS6", "space_group": "P1", "property": "lattice thermal conductivity", "of": {"temperature_K": 600}, "method": {"name": "the phonons' Boltzmann equation with three-phonon, four-phonon and isotope scattering, and wave-like tunnelling between branches, on forces from r²SCAN", "program": "The DFT code, phono3py 4.13 and FourPhonon 1.3, with our own scripts for the force constants", "known_error": "In our test of r²SCAN near 300 K on 7 crystals with such strongly damped phonons, it was typically a factor of 1.4 from the measured value, and mostly too low."}, "notes": ["The crystal is taken as perfectly ordered, and any mixing of its elements on one kind of site, as in a solid solution, would usually lower the conductivity, and greatly if their masses differ widely.", "The conductivity is a mean over directions, for the perfect lattice as it is at 0 K, whether or not that survives to this temperature.", "The force constants were fitted to the forces in 296 randomly displaced supercells, with Born charges found by perturbation theory with r²SCAN.", "The strongest bonds set the cubic forces' share, which says little of a loosely held atom.", "The carriers' medians are weighted by the heat that each mode carries, and that of the free path needn't be the product of the other two. These medians follow whichever modes still carry the heat, so more scattering can raise them.", "Branches are counted from the lowest at each wavevector.", "The phonons' mesh has 891 wavevectors, and a listed mode's share of the heat is that of all its equivalent wavevectors together. The modes nearest Γ also stand for the longer waves that the mesh misses, so their shares, and those of the lowest frequencies, depend on the mesh. The four-phonon rates are sampled at random, so the lifetime and share of a mode that is scattered mostly that way can be far off.", "Tunnelling between branches is in the conductivity, and is left out of the shares of the heat and of the medians.", "An element's sites are numbered in the order in which the structure lists them.", "Wavevectors q are in the reciprocal axes of the conventional cell.", "The remaining notes are on the crystal's structure and ground state.", "The gap in r²SCAN is typically 20 to 30% too narrow, by our tests."], "caution": "Some of these results are doubtful; see the notes after them.", "values": {"conductivity_W_per_m_K": 0.61, "conductivity_by_axis_W_per_m_K": {"a": 0.58, "b": 0.62, "c": 0.59}, "principal_conductivities_W_per_m_K": [0.56, 0.58, 0.67], "isotopically_pure_conductivity_W_per_m_K": 0.61, "conductivity_in_100_nm_grains_W_per_m_K": 0.55, "conductivity_by_axis_within_one_100_nm_grain_W_per_m_K": {"a": 0.52, "b": 0.57, "c": 0.54}, "frequency_below_which_heat_is_carried_in_100_nm_grains_cm-1": {"50%": 37, "90%": 217}, "percent_of_heat_by_the_lowest_three_branches_in_100_nm_grains": 67, "lattice_thermal_diffusivity_mm2_per_s": 0.35, "isochoric_heat_capacity_MJ_per_m3_K": 1.72, "heat_carriers": {"median_free_path_nm": 8.1, "median_speed_km_per_s": 2.1, "median_lifetime_ps": 3.4, "percent_of_heat_capacity_that_carries_half_the_heat": 0.59}, "frequency_below_which_heat_is_carried_cm-1": {"50%": 34, "90%": 181}, "percent_of_heat_by_frequency_cm-1": {"0 to 50": 67, "50 to 100": 16, "100 to 150": 5, "150 to 200": 3, "200 to 250": 1, "250 to 300": 0, "300 to 350": 2, "350 to 400": 3, "over 400": 3}, "percent_of_heat_by_branch": {"1": 25, "2": 22, "3": 24, "4": 3, "5": 4, "6": 3, "7 to 30": 19}, "modes_that_carry_the_most_heat": [{"branch": 3, "at": "q = (0, 1/9, 0)", "equivalent_wavevectors": 2, "frequency_cm-1": 28, "speed_km_per_s": 4.3, "lifetime_ps": 8.2, "percent_of_heat": 2.8}, {"branch": 3, "at": "q = (1/11, 0, 0)", "equivalent_wavevectors": 2, "frequency_cm-1": 23, "speed_km_per_s": 4.4, "lifetime_ps": 10, "percent_of_heat": 2.8}, {"branch": 3, "at": "q = (0, 0, 1/9)", "equivalent_wavevectors": 2, "frequency_cm-1": 27, "speed_km_per_s": 4.3, "lifetime_ps": 7.5, "percent_of_heat": 2.4}, {"branch": 3, "at": "q = (1/11, 0, −1/9)", "equivalent_wavevectors": 2, "frequency_cm-1": 25, "speed_km_per_s": 3.7, "lifetime_ps": 10, "percent_of_heat": 2.4}, {"branch": 2, "at": "q = (1/11, 0, −1/9)", "equivalent_wavevectors": 2, "frequency_cm-1": 20, "speed_km_per_s": 3.0, "lifetime_ps": 14, "percent_of_heat": 2.0}, {"branch": 2, "at": "q = (1/11, −1/9, 0)", "equivalent_wavevectors": 2, "frequency_cm-1": 18, "speed_km_per_s": 2.6, "lifetime_ps": 15, "percent_of_heat": 1.6}, {"branch": 1, "at": "q = (1/11, 0, 0)", "equivalent_wavevectors": 2, "frequency_cm-1": 10, "speed_km_per_s": 2.1, "lifetime_ps": 25, "percent_of_heat": 1.6}, {"branch": 3, "at": "q = (1/11, −1/9, 0)", "equivalent_wavevectors": 2, "frequency_cm-1": 32, "speed_km_per_s": 4.2, "lifetime_ps": 5.3, "percent_of_heat": 1.5}], "heat_capacity_weighted_anharmonic_linewidth_percent_of_frequency": 5.0, "cubic_forces_at_classical_thermal_displacements_percent_of_harmonic": 24, "four_phonon_percent_of_heat_carrying_phonons_scattering": 22, "tunnelling_percent_of_conductivity": 29}, "structure": {"cell": {"a": 6.167, "b": 6.251, "c": 6.412, "alpha": 99.25, "beta": 104.03, "gamma": 98.06}, "sites": [["Ba", "1a", 0, 0, 0], ["Ga", "1a", 0.5269, 0.3882, 0.8246], ["Ga", "1a", 0.7881, 0.527, 0.418], ["Si", "1a", 0.3709, 0.8157, 0.5566], ["S", "1a", 0.1132, 0.5954, 0.2998], ["S", "1a", 0.2443, 0.1177, 0.5805], ["S", "1a", 0.4237, 0.7284, 0.8695], ["S", "1a", 0.5669, 0.2587, 0.1388], ["S", "1a", 0.6794, 0.8636, 0.4655], ["S", "1a", 0.8668, 0.4395, 0.7527]], "relaxed_in": "r²SCAN", "starting_structure": "a calculated one from the Materials Project"}, "ground_state": {"method": "r²SCAN", "program": "dft", "energy_above_hull_meV_per_atom": 0, "magnetic_order": "none"}, "notes_on_the_results": {"notes": ["The direction of the lowest principal value lies 47° from b.", "The conductivity would be 23% higher without four-phonon scattering, and unchanged in the relaxation-time approximation.", "Our own correction for the longest sound waves, which phono3py's mesh samples poorly, gives 11% of the conductivity.", "The grains' walls are taken to scatter every phonon. The conductivity in grains includes 0.18 W/(m K) of tunnelling, which was calculated again with the walls' scattering added to the modes' widths. The values by axis within one grain include tunnelling.", "Tunnelling isn't calculated again for the mean values without four-phonon scattering and with one isotope of each element, but is held at 0.17 W/(m K).", "By the fitted force constants, the lowest optical mode at Γ is 58 cm⁻¹, moving the atoms mostly along b, with 71% of its kinetic energy on Ba, 15% on S and 11% on Ga; and the lowest mode of the waves that double the cell, at q = (0, 0, 1/2), is 34 cm⁻¹, moving the atoms mostly along a, with 49% of its kinetic energy on Ba, 27% on S and 19% on Ga (10% on Ga2). Under 40 cm⁻¹ the fit can be off by tens of cm⁻¹, and can hide a weak instability. A mode can be low because its atoms are heavy, so these shares needn't show which atom is held most loosely.", "At 600 K its phonons are strongly damped. Heat then also shifts their frequencies, which is left out, and can change the value by a third or more.", "A separate calculation of its harmonic spectrum, by frozen waves, found no imaginary mode at its own wavevectors."]}, "run_times": {"this_property": ["Drawing of randomly displaced supercells: 4 s on 4 vCPUs (Intel Xeon).", "r²SCAN single point, 260 runs: from 8 s (30 atoms, 2×2×2 k-mesh) to 90 s (40 atoms, 12 k-points) on 4 vCPUs, summing to 99 min.", "r²SCAN single point, 40 runs: from 4 s (40 atoms, 2×2×2 k-mesh) to 34 s (50 atoms, 12 k-points) on 16 vCPUs, summing to 6.7 min.", "r²SCAN DFPT permittivity and Born charges with their ground state (10 atoms, 48 k-points, further k-points of its own for the field's response): 34 s on 4 vCPUs (Intel Xeon 6975P-C).", "phono3py and FourPhonon, phonon Boltzmann transport with three-phonon scattering and randomly sampled four-phonon processes, after a fit of force constants to given forces (10 atoms, 891 three-phonon q-points): 19 min on 16 vCPUs (AMD EPYC).", "Together these used 13 vCPU-hours."]}}